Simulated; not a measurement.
{"material": "amorphous SiO₂/largely crystalline HfO₂ with an oxide layer of 50% In and 50% Nb, at 10.9×10¹⁴ cations/cm²", "family": "thinner and thicker dipole layers between amorphous silica and largely crystalline hafnia", "design": {"dopant": "Nb", "codopant": "In", "share": 50, "cations": 12}, "added_cations_1e14_per_cm2": {"In": 5.44, "Nb": 5.44}, "method": "Learned potentials made this structure. NEP89 quenched the two films, and PET-MAD relaxed them, and then, with every mass set to 25 u, melted the middle of the stack at 5000 K, held it at 3200 K for 4.5 ps, cooled it to 1400 K in 9 ps and then to 100 K, and relaxed it. r²SCAN at 500 eV (PAW, Γ point, dipole correction) then relaxed it for up to 12 steps, towards 0.12 eV/Å. Atoms tagged 0 stayed where the potentials put them, and those tagged 2 moved as one body. The undoped stacks' and crystalline oxides' values were calculated beforehand in the DFT code, with the same PAW files. A threshold shift is the vacuum step of a blank, which is the same stack with a layer of HfO₂, less this stack's. The blank's layer has as many cations as this one. What HSE06 adds to the blank is taken from a blank with eight. No cell was tested for whether bonds still join the silica to the hafnia.", "check_against_measurements": "At this dose the method failed its check. With La, Al and Y, mean shifts from the blank were 0.37 V off, where predicting no shift gives 0.29, though the three came out in the measured order. From the stack with no layer, which wasn't the check's zero, they were 0.20 V off. The measured values were interpolated or scaled from other doses, and the other elements and quantities are unchecked at this one. No measured shift was compared for In. No measured shift was compared for Nb.", "limits": "There is no silicon channel, gate metal or fixed charge, and the layer was put at the interface by hand. The potentials have no explicit long-range electrostatics. PET-MAD's energies favour large dipoles more than r²SCAN's do, so it probably exaggerates differences between layers. The slab's free faces can set its gap. The melt's height is fixed by an assumed volume for each oxide, which the added thickness mostly repeats.", "note": "This is one small glass. Its step scatters from glass to glass by 0.6 to 1.2 V, depending on the layer, so only the mean of many is a prediction. A state's shares are as the DFT code divides it among the atoms, and another division would give other shares.", "zero_of_the_shifts": "The blank only adds HfO₂ to HfO₂, which should shift nothing, yet its vacuum step lies 0.41 ± 0.05 V from that of the stack with no layer, for an unknown cause. So the zero of these shifts is unsure by about that much, and those from the blank were mostly more negative than the measured ones. This layer's mean shift is negative from the blank and positive from the stack with no layer, so the calculation doesn't show which way it moves a threshold.", "threshold_shift_of_all_cells_V": {"mean": -0.185, "standard_error": 0.071, "cells": 127, "mean_from_the_stack_with_no_layer": 0.226}, "r2SCAN": {"vacuum_step_hafnia_less_silica_eV": -2.907, "slab_gap_eV": 1.643, "highest_filled_state_shares": {"O": 0.96, "Si": 0.04, "Hf": 0.0, "Nb": 0.0, "In": 0.0}, "lowest_empty_state_shares": {"O": 0.49, "Si": 0.0, "Hf": 0.02, "Nb": 0.08, "In": 0.4}, "threshold_shift_V": 0.585, "largest_force_left_eV_per_angstrom": 0.137, "dopants": {"In": {"effective_coordination_number": 4.78, "oxygen_bond_angstrom": 2.133, "share_of_its_oxygens_on_Si": 0.25, "share_of_its_oxygens_on_Hf": 0.33}, "Nb": {"effective_coordination_number": 4.79, "oxygen_bond_angstrom": 1.935, "share_of_its_oxygens_on_Si": 0.19, "share_of_its_oxygens_on_Hf": 0.38}}, "Si_O_Si_bridges": 44, "oxygens_on_one_Si": 9, "O_O_bonds": 0}, "structure_from_the_learned_potentials": {"cell_angstrom": [10.5, 10.5, 31.0], "elements": "O O O O O Si Si O Si Si Si Si O O O O O O Si O O O Si O Si Si O Si Si O O O O O O Si O O O O Si O O O O Si Si Si O O O Si Si Si O O O O O O O Si O O O Si O O Si Si O O Hf Hf O Hf Hf O Hf O O O O O Hf O O O O Hf O O Hf Hf Hf Hf Hf O Hf O O Hf Hf O O O O O O O O Hf O O Hf O Hf O O O O O Hf O O Hf O O O O O Hf O O O O Hf O Hf O O O Hf O O Nb Nb O O O O O O Nb O O O O O O In O O O O O In In O In Nb O O In In Nb O Nb O O", "tags": "111000101010110100111100010011000101110011101011010100111101110001110000212121122211121111122121111122212111222222222221211111122122211121121222111111111111111111111111111111111111", "positions_angstrom": [[7.901, 0.736, 10.224], [1.065, 7.774, 9.538], [8.69, 0.885, 12.835], [3.056, 2.138, 5.351], [9.836, 2.84, 7.644], [6.588, 8.017, 8.6], [9.99, 6.506, 12.896], [6.633, 6.939, 7.396], [2.561, 8.348, 9.442], [5.746, 5.693, 6.908], [7.954, 4.42, 12.685], [9.728, 3.36, 6.089], [9.887, 9.666, 10.384], [5.318, 1.499, 15.047], [7.892, 8.933, 8.446], [3.964, 2.27, 12.328], [4.562, 0.267, 6.518], [6.863, 2.815, 7.584], [6.118, 6.644, 11.409], [0.715, 0.642, 12.272], [9.289, 5.088, 13.313], [6.587, 7.289, 10.008], [1.737, 2.535, 6.184], [1.404, 1.349, 7.261], [3.181, 6.99, 6.764], [0.802, 6.274, 10.03], [0.522, 5.616, 8.593], [4.098, 9.515, 7.385], [10.189, 1.127, 13.405], [10.287, 0.268, 14.787], [2.936, 9.624, 8.536], [5.341, 8.984, 8.274], [10.031, 4.957, 6.214], [2.075, 9.626, 10.756], [1.696, 6.51, 6.362], [0.754, 0.032, 10.744], [3.517, 7.732, 10.689], [3.251, 6.479, 12.924], [3.284, 7.019, 8.398], [5.412, 4.876, 8.27], [5.018, 1.768, 11.116], [0.66, 1.364, 9.751], [7.272, 5.651, 11.918], [1.871, 3.975, 6.953], [8.244, 3.165, 11.665], [6.883, 3.196, 5.989], [2.287, 5.933, 14.086], [1.204, 3.299, 14.655], [3.531, 8.483, 6.262], [9.139, 7.804, 13.354], [0.426, 2.668, 5.229], [3.416, 6.213, 11.338], [5.512, 3.273, 8.384], [0.095, 1.511, 8.216], [10.246, 6.36, 11.273], [4.871, 5.592, 11.129], [0.844, 6.611, 13.806], [5.721, 7.877, 12.365], [6.562, 4.777, 5.859], [4.599, 0.362, 10.531], [6.299, 1.53, 12.104], [8.723, 10.094, 9.311], [9.449, 0.382, 8.118], [4.343, 6.039, 6.184], [8.344, 2.953, 5.381], [7.834, 1.572, 11.629], [5.392, 2.832, 9.949], [2.123, 5.525, 10.683], [0.892, 5.282, 7.054], [4.426, 1.811, 6.142], [4.299, 2.592, 7.565], [5.72, 2.302, 5.294], [7.402, 1.757, 25.341], [0.435, 2.666, 21.646], [2.149, 0.614, 25.761], [0.339, 7.706, 21.746], [3.901, 1.764, 25.341], [5.733, 4.13, 22.095], [9.119, 0.055, 20.514], [2.146, 5.867, 25.769], [0.398, 3.017, 23.762], [9.149, 8.307, 25.71], [5.546, 9.396, 22.03], [10.184, 1.935, 17.507], [3.932, 2.647, 21.674], [5.654, 0.613, 25.764], [2.122, 4.322, 13.824], [2.1, 4.134, 22.144], [9.541, 4.321, 18.487], [7.42, 2.801, 21.611], [7.345, 9.357, 20.189], [0.396, 5.542, 23.954], [3.896, 7.017, 25.338], [2.15, 0.116, 20.464], [9.149, 9.675, 24.232], [5.541, 5.33, 20.298], [7.305, 7.976, 21.63], [5.643, 6.822, 21.805], [8.978, 5.458, 20.082], [2.597, 7.599, 17.842], [9.146, 5.865, 25.771], [0.398, 1.76, 25.342], [5.65, 9.678, 24.236], [5.772, 1.59, 21.72], [5.648, 5.869, 25.768], [2.218, 9.36, 22.057], [9.134, 9.336, 22.132], [2.152, 6.803, 21.936], [7.401, 0.292, 23.943], [5.648, 3.055, 25.716], [9.15, 3.052, 25.724], [2.148, 9.681, 24.232], [2.146, 8.308, 25.704], [0.398, 8.268, 23.752], [7.399, 7.014, 25.341], [0.398, 0.295, 23.946], [9.148, 4.424, 24.249], [7.408, 3.015, 23.762], [5.645, 8.31, 25.71], [7.224, 6.634, 19.758], [3.9, 8.269, 23.752], [0.4, 6.252, 20.164], [2.227, 5.283, 20.439], [8.984, 6.826, 21.721], [2.904, 6.263, 15.532], [5.637, 0.104, 20.291], [3.922, 9.217, 19.953], [7.404, 8.264, 23.754], [3.898, 5.541, 23.955], [0.366, 1.091, 20.257], [3.902, 0.295, 23.948], [5.649, 4.429, 24.246], [2.151, 3.055, 25.716], [7.273, 5.585, 16.359], [9.239, 4.16, 21.774], [7.288, 4.039, 19.966], [0.397, 7.016, 25.338], [7.04, 2.463, 16.777], [3.872, 7.943, 21.624], [9.148, 0.608, 25.762], [0.35, 8.988, 20.223], [7.401, 5.541, 23.955], [2.146, 4.428, 24.245], [3.901, 3.017, 23.759], [3.698, 10.19, 13.514], [6.437, 4.09, 15.751], [3.81, 1.394, 13.999], [9.08, 1.608, 21.909], [0.353, 8.932, 16.45], [2.155, 1.594, 21.965], [2.16, 1.934, 14.898], [2.206, 2.146, 17.645], [3.932, 4.005, 20.253], [0.963, 3.403, 17.91], [1.856, 10.003, 18.443], [9.349, 9.994, 18.45], [7.537, 9.139, 16.211], [3.273, 10.132, 16.3], [1.052, 3.59, 19.912], [5.395, 10.342, 18.166], [4.356, 9.294, 11.769], [5.007, 7.753, 17.278], [10.469, 2.674, 13.814], [3.854, 1.2, 20.175], [9.204, 7.253, 18.154], [0.8, 3.993, 16.039], [9.268, 8.929, 15.009], [7.079, 7.32, 17.616], [7.003, 3.929, 13.94], [6.402, 0.389, 16.45], [3.681, 9.198, 17.814], [7.562, 1.386, 19.83], [3.834, 6.537, 20.1], [8.356, 2.656, 18.342], [1.221, 0.517, 16.558], [3.712, 6.025, 17.287], [4.696, 4.47, 15.877], [10.479, 8.602, 18.279], [2.367, 5.021, 18.182], [5.232, 5.353, 18.22]]}, "structure_after_r2SCAN": {"cell_angstrom": [10.5, 10.5, 31.0], "elements": "O O O O O Si Si O Si Si Si Si O O O O O O Si O O O Si O Si Si O Si Si O O O O O O Si O O O O Si O O O O Si Si Si O O O Si Si Si O O O O O O O Si O O O Si O O Si Si O O Hf Hf O Hf Hf O Hf O O O O O Hf O O O O Hf O O Hf Hf Hf Hf Hf O Hf O O Hf Hf O O O O O O O O Hf O O Hf O Hf O O O O O Hf O O Hf O O O O O Hf O O O O Hf O Hf O O O Hf O O Nb Nb O O O O O O Nb O O O O O O In O O O O O In In O In Nb O O In In Nb O Nb O O", "tags": "111000101010110100111100010011000101110011101011010100111101110001110000212121122211121111122121111122212111222222222221211111122122211121121222111111111111111111111111111111111111", "positions_angstrom": [[7.833, 0.669, 10.209], [1.066, 7.756, 9.592], [8.54, 0.618, 12.82], [3.056, 2.138, 5.351], [9.836, 2.84, 7.644], [6.588, 8.017, 8.6], [9.929, 6.363, 12.762], [6.633, 6.939, 7.396], [2.543, 8.382, 9.481], [5.746, 5.693, 6.908], [7.939, 4.267, 12.736], [9.728, 3.36, 6.089], [9.857, 9.647, 10.358], [5.086, 1.322, 14.895], [7.892, 8.933, 8.446], [3.85, 2.188, 12.084], [4.562, 0.267, 6.518], [6.863, 2.815, 7.584], [6.173, 6.523, 11.383], [0.626, 0.586, 12.232], [9.316, 4.935, 13.263], [6.606, 7.3, 10.029], [1.737, 2.535, 6.184], [1.404, 1.349, 7.261], [3.181, 6.99, 6.764], [0.809, 6.242, 10.014], [0.522, 5.616, 8.593], [4.098, 9.515, 7.385], [10.043, 0.897, 13.358], [10.208, -0.061, 14.667], [2.936, 9.624, 8.536], [5.341, 8.984, 8.274], [10.031, 4.957, 6.214], [2.045, 9.651, 10.693], [1.696, 6.51, 6.362], [0.719, 0.017, 10.698], [3.496, 7.747, 10.748], [3.293, 6.277, 12.932], [3.284, 7.019, 8.398], [5.412, 4.876, 8.27], [4.996, 1.681, 10.997], [0.629, 1.378, 9.756], [7.255, 5.452, 11.888], [1.871, 3.975, 6.953], [8.203, 2.987, 11.748], [6.883, 3.196, 5.989], [2.162, 5.742, 13.937], [1.04, 3.088, 14.432], [3.531, 8.483, 6.262], [8.997, 7.615, 13.174], [0.426, 2.668, 5.229], [3.428, 6.192, 11.321], [5.512, 3.273, 8.384], [0.095, 1.511, 8.216], [10.158, 6.215, 11.157], [4.875, 5.577, 11.043], [0.804, 6.558, 13.615], [5.835, 7.721, 12.419], [6.562, 4.777, 5.859], [4.7, 0.254, 10.371], [6.196, 1.401, 12.094], [8.707, 10.082, 9.287], [9.449, 0.382, 8.118], [4.343, 6.039, 6.184], [8.344, 2.953, 5.381], [7.746, 1.426, 11.643], [5.436, 2.8, 9.932], [2.124, 5.516, 10.685], [0.892, 5.282, 7.054], [4.426, 1.811, 6.142], [4.299, 2.592, 7.565], [5.72, 2.302, 5.294], [7.479, 1.133, 24.946], [0.46, 2.062, 21.279], [2.226, -0.01, 25.365], [0.434, 7.078, 21.359], [3.978, 1.14, 24.946], [5.804, 3.531, 21.698], [9.198, -0.563, 20.016], [2.223, 5.243, 25.373], [0.476, 2.393, 23.367], [9.226, 7.683, 25.315], [5.694, 8.8, 21.617], [10.221, 1.436, 17.212], [3.987, 2.047, 21.298], [5.731, -0.01, 25.369], [1.874, 4.162, 13.574], [2.201, 3.518, 21.772], [9.611, 3.778, 18.126], [7.512, 2.205, 21.237], [7.323, 8.628, 19.542], [0.473, 4.919, 23.559], [3.974, 6.393, 24.943], [2.197, -0.481, 20.163], [9.226, 9.051, 23.837], [5.618, 4.694, 19.897], [7.353, 7.376, 21.206], [5.697, 6.208, 21.425], [9.036, 4.961, 19.638], [2.383, 7.19, 17.706], [9.224, 5.241, 25.376], [0.475, 1.136, 24.946], [5.727, 9.054, 23.84], [5.85, 0.998, 21.326], [5.726, 5.246, 25.373], [2.315, 8.737, 21.731], [9.126, 8.741, 21.655], [2.275, 6.194, 21.542], [7.478, -0.332, 23.548], [5.725, 2.432, 25.32], [9.227, 2.428, 25.329], [2.225, 9.057, 23.837], [2.223, 7.684, 25.309], [0.475, 7.645, 23.356], [7.476, 6.39, 24.945], [0.475, -0.328, 23.551], [9.226, 3.8, 23.854], [7.485, 2.391, 23.367], [5.722, 7.686, 25.315], [7.234, 6.041, 19.402], [3.977, 7.645, 23.357], [0.496, 5.632, 19.839], [2.323, 4.68, 20.08], [9.04, 6.24, 21.319], [2.63, 5.961, 15.467], [5.675, -0.456, 19.9], [3.966, 8.655, 19.624], [7.481, 7.64, 23.359], [3.975, 4.918, 23.56], [0.421, 0.485, 19.921], [3.979, -0.329, 23.553], [5.726, 3.806, 23.851], [2.228, 2.431, 25.321], [7.277, 5.584, 16.323], [9.303, 3.553, 21.442], [7.388, 3.45, 19.588], [0.474, 6.392, 24.943], [6.937, 2.252, 16.562], [3.958, 7.335, 21.222], [9.225, -0.015, 25.367], [0.585, 8.367, 19.88], [7.478, 4.917, 23.559], [2.223, 3.804, 23.85], [3.978, 2.393, 23.364], [3.663, 10.052, 13.239], [6.362, 4.097, 15.844], [3.673, 1.254, 13.716], [9.121, 0.991, 21.487], [0.372, 8.348, 16.096], [2.209, 0.992, 21.616], [2.011, 1.731, 14.566], [2.213, 1.693, 17.198], [4.003, 3.398, 19.873], [1.005, 2.958, 17.598], [1.93, 9.609, 18.117], [9.635, 9.322, 18.11], [7.47, 8.975, 16.09], [3.175, 9.579, 15.931], [1.108, 3.005, 19.585], [5.315, 9.883, 17.788], [4.692, 9.204, 11.642], [4.907, 7.21, 17.139], [10.186, 2.445, 13.824], [3.907, 0.619, 19.822], [9.36, 6.665, 18.032], [0.74, 3.753, 15.856], [9.163, 8.63, 14.876], [7.188, 7.34, 17.597], [7.053, 3.855, 14.062], [6.247, 0.221, 16.154], [3.624, 8.741, 17.466], [7.605, 0.738, 19.407], [3.944, 5.938, 19.626], [8.4, 2.114, 17.977], [1.15, 0.05, 16.293], [3.73, 5.565, 17.015], [4.618, 4.532, 15.461], [10.808, 7.852, 17.911], [2.402, 4.501, 17.906], [5.292, 4.57, 17.772]]}, "run_times": ["melt and quench of 2 cells with the learned potential PET-MAD, 64 runs (180 atoms): 2,372 to 5,645 s each on 4 vCPUs (AMD EPYC, Intel Xeon).", "r²SCAN relaxation, 128 runs (180 atoms): 135 to 1,018 s each on 16 vCPUs (AMD EPYC, Intel Xeon).", "HSE06 single point, 4 runs (180 atoms): 771 to 895 s each on 16 vCPUs (AMD EPYC)."]}